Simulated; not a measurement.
{"formula": "Cu3NbS4", "space_group": "P-43m", "property": "relaxed structure and ground state", "method": {"name": "r²SCAN", "program": "ABINIT 10.8.3", "in_general": "The crystal is relaxed with density functional theory in ABINIT, a plane-wave PAW code, using r²SCAN, a meta-GGA functional, with spin. DFT starts from a learned potential's guess (PET-MAD or PET-OMat) where that lies near the starting structure, and from the starting structure too where the guess goes far. A few collinear magnetic orders are tried wherever a moment survives, and the relaxation keeps the starting symmetry unless such an order lowers it. All this is at 0 K, for perfectly ordered crystals, without zero-point energy, spin–orbit coupling, a Hubbard U or long-range dispersion forces. ABINIT's PAW files are the JTH set, which was made with PBE."}, "structure": {"cell": {"a": 5.488}, "sites": [["Cu", "3c", 0, 0.5, 0.5], ["Nb", "1b", 0.5, 0.5, 0.5], ["S", "4e", 0.2569, 0.2569, 0.2569]], "relaxed_in": "r²SCAN", "starting_structure": "a measured one from the Crystallography Open Database", "before_relaxation": {"space_group": "P-43m", "cell": {"a": 5.5}, "sites": [["Cu", "3c", 0, 0.5, 0.5], ["Nb", "1b", 0.5, 0.5, 0.5], ["S", "4e", 0.2574, 0.2574, 0.2574]]}}, "values": {"volume_Å3_per_atom": 20.66, "density_g_per_cm3": 4.14, "formation_energy_eV_per_atom": -0.718, "band_gap_eV": 1.82, "least_direct_gap_eV": 2.25, "magnetic_order": "none"}, "measured": ["Measured at 294 K: a = 5.500 Å (Kars et al., Acta Crystallographica E, 2005; COD 2206580). The relaxed volume is 0.7% smaller. In the measured cell, the relaxed fractional coordinates put every atom within 0.01 Å of its measured place."], "notes_on_the_results": {"notes": ["Relaxed Cu₃NbS₄: space group P-43m, 8 atoms in the primitive cell, 20.66 Å³ per atom, 4.14 g/cm³", "Neighbours: Cu has 4 S at 2.36 Å and 2 Nb at 2.74 Å [CuS₄ tetrahedron]. Nb has 4 S at 2.31 Å and 6 Cu at 2.74 Å [NbS₄ tetrahedron]. S has 1 Nb at 2.31 Å and 3 Cu at 2.36 Å. The shortest Cu–Cu distance is 3.88 Å.", "Formation energy: −0.718 eV per atom, from fcc Cu (space group Fm-3m), bcc Nb (space group Im-3m) and orthorhombic S₈ (space group Fddd).", "Magnetism: no moments survive from a start with parallel spins.", "Band gap (r²SCAN): 1.82 eV, indirect, from R to X. The least direct gap is 2.25 eV, at a point near k = (0.5, 0.5, 0.3). Here k is in the reciprocal axes of the conventional cell."]}, "run_times": {"this_calculation": ["ABINIT, r²SCAN single point, 2 runs (8 atoms): 1.9 min (32 k-points, spin-polarised, light settings) and 2.0 min (128 k-points) on 16 vCPUs (AMD EPYC).", "The learned potential PET-OMat, finite-difference Hessian to precondition DFT's relaxation (8 atoms): 9 s on 4 vCPUs (AMD EPYC).", "ABINIT, r²SCAN relaxation (8 atoms, 32 k-points, 3 steps): 2.9 min on 16 vCPUs (AMD EPYC).", "ABINIT, r²SCAN single point with band energies (8 atoms, 54 k-points, bands at 71 k-points): 3.4 min on 16 vCPUs (AMD EPYC).", "Together these used 2.7 vCPU-hours."]}}